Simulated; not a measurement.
{"formula": "MgZn3Se4", "space_group": "P-43m", "property": "a dopant's or impurity's charge states, levels and formation energy", "of": {"defect": "Ga on Mg's site"}, "series": ["Guests on Mg's site in MgZn3Se4 (P-43m)", "Ga on Mg's site in different crystals"], "results": {"r²SCAN": {"method": {"name": "r²SCAN supercell at one k-point, searched from several starting structures in PBEsol, corrected for its size, and set against HSE06's band edges, with the energies of the states that are stable or nearly so from a larger supercell of 96 atoms", "program": "VASP 6.6.1 for the supercells and the alignment of the band edges, and our DFT code for the host's permittivities, gap in HSE06 and competing phases, with our own scripts for the search, the relaxations and the size correction", "known_error": "As it's run here, 16 levels of single donors were 0.12 eV from measured ones on average, or 39% of their mean depth. It gave no value for 4 more, which may be the harder ones. The tests of the method as it's run here weren't blind: the calculation, and our rules for which values count, were refined after results on those cases had been seen, though nothing was fitted to them. With earlier builds and no larger supercell, a blind test missed our pass mark on 20 donors, whose depths were 0.15 eV from measured ones on average (75% of the mean depth). Formation energies were checked only for 8 interstitial 3d metals in Si, and were 0.43 eV (16%) from measured ones on average, and mostly too low.", "formation_energies": "They are VASP's, all lowered by 0.04 eV, which is our DFT code's difference from it on single points at a charge of +1, each with its own elements. That is because VASP's PAW files here are lighter."}, "values": {"host_band_gap_in_HSE06_eV": 2.64, "stable_charges": [1, 0], "further_charges_may_be_stable": true, "transition_levels": [{"charges": "+1/0", "above_valence_band_eV": null, "below_conduction_band_eV": null}], "formation_energy_with_fermi_level_at_valence_band_top_eV": {"+1": -1.5, "0": null, "-1": 3.95}, "formation_energy_with_fermi_level_in_mid_gap_eV": -0.18, "growth_for_these_energies": {"favours_the_defect": "most", "chemical_potentials_from_elements_at_0_K_eV": {"Ga": 0.0, "Mg": -1.56}, "in_equilibrium_with": ["the phases into which the crystal would decompose, in its place", "solid GaSe from the Materials Project", "solid MgSe from the Materials Project"]}, "unpaired_electrons": {"+1": 0, "0": 1}}, "bader_charges": {"method": "Bader's partition of r²SCAN's density in our DFT code, on VASP's structures and spins, in units of e. They are usually much smaller than formal charges.", "by_the_cell's_charge": {"+1": {"guest": 1.11, "atom_that_it_replaces": 1.64, "nearest_neighbours": [{"element": "Se", "count": 4, "mean_charge": -0.8, "in_the_perfect_crystal": -1.04}]}}}, "second_code": {"method": "Our DFT code repeated the stable states in r²SCAN as single points on VASP's structures and spins, with its own PAW files and its own energies of the elements. It then searched each for a lower electronic state, with the spin free and the atoms held. The structures, the band edges, any change in a larger supercell and any hydrogen-like estimate are taken from the first calculation, so those aren't checked. For a localised carrier only the closed shell at its structure was repeated, since its energy is taken from that.", "formation_energy_from_the_elements_in_mid_gap": {"VASP_eV": 1.42, "dft_eV": 1.38, "difference_as_percent": -2.9}, "search_by_charge": {"+1": "It found no state more than 0.05 eV lower."}}}, "HSE06": {"method": {"name": "HSE06 supercell at one k-point, with the atoms relaxed from where r²SCAN left them after a search in PBEsol, and corrected for its size, with r²SCAN's changes of energy in a larger supercell of 96 atoms", "program": "Our DFT code, after the semilocal runs in VASP 6.6.1, with our own scripts for the search, the relaxations and the size correction", "known_error": "As it's run here, 19 levels of single donors were 0.10 eV from measured ones on average, or 32% of their mean depth. It gave no value for 1 more, which may be the harder ones. The tests of the method as it's run here weren't blind: the calculation, and our rules for which values count, were refined after results on those cases had been seen, though nothing was fitted to them. With an earlier build of VASP, no larger supercell and the atoms held, a blind test missed our pass mark on 20 donors, whose depths were 0.13 eV from measured ones on average (59% of the mean depth)."}, "values": {"host_band_gap_eV": 2.64, "stable_charges": [1, 0], "further_charges_may_be_stable": true, "transition_levels": [{"charges": "+1/0", "rests_on": "a hydrogen-like model with r²SCAN's band mass", "above_valence_band_eV": 2.61, "below_conduction_band_eV": 0.03, "kind": "shallow donor"}]}}, "DD-RSH-CAM": {"method": {"name": "DD-RSH-CAM supercell at one k-point, with the atoms relaxed from where r²SCAN left them after a search in PBEsol, and corrected for its size, with r²SCAN's changes of energy in a larger supercell of 96 atoms", "program": "Our DFT code, after the semilocal runs in VASP 6.6.1, with our own scripts for the search, the relaxations and the size correction", "known_error": "As it's run here, 20 levels of single donors were 0.15 eV from measured ones on average, or 50% of their mean depth, and mostly too deep. The tests of the method as it's run here weren't blind: the calculation, and our rules for which values count, were refined after results on those cases had been seen, though nothing was fitted to them. With an earlier build of VASP, no larger supercell and the atoms held, a blind test missed our pass mark on 17 donors, whose depths were 0.19 eV from measured ones on average (79% of the mean depth)."}, "values": {"host_band_gap_eV": 3.37, "stable_charges": [1, -1], "further_charges_may_be_stable": true, "transition_levels": [{"charges": "+1/-1", "above_valence_band_eV": 3.27, "below_conduction_band_eV": 0.1}]}}}, "agreement": "The functionals r²SCAN, HSE06 and DD-RSH-CAM agree that this defect can turn positive (a donor level), but not on whether it can also turn negative (an acceptor level): in r²SCAN and HSE06 it is stable at a charge of +1 and 0; in DD-RSH-CAM at +1 and −1. A level counts here however deep it is, and needn't dope the crystal. Further charges may be stable in each. No level has a value in two of them. Levels that aren't settled in r²SCAN are left out of this comparison, and may differ more. These results aren't independent: the hybrids start from r²SCAN's structures and spins, or from each other's, and try no other charge, and r²SCAN takes HSE06's band edges.", "formation_energy_from_the_elements_in_mid_gap": {"about": "The guest comes from its element at 0 K, and any atom that it replaces returns to its own, so no compound limits their chemical potentials. The Fermi level is in the middle of HSE06's gap, and each method has its own lowest charge there. The elements have r²SCAN's structures and magnetic orders in each method, but for weak moments and moves worth under 0.05 eV, and any change that r²SCAN found in a larger supercell is added in each. Unless it's noted otherwise, the r²SCAN and rev-vdW-DF2 values are VASP's, shifted by our DFT code's difference from it on single points in r²SCAN. The HSE06 value comes from the same code and supercells as its levels, with no dispersion forces. The rev-vdW-DF2 value comes from single points in VASP on r²SCAN's structures and spins, at each charge within 0.5 eV of the lowest in r²SCAN. HSE06's and rev-vdW-DF2's formation energies haven't been checked against measurements.", "r²SCAN": {"program": "VASP, shifted towards our DFT code", "charge": 1, "energy_eV": 1.38}, "HSE06": {"program": "our DFT code", "charge": 1, "energy_eV": 1.19, "by_charge_with_fermi_level_at_valence_band_top_eV": {"+1": -0.13}}, "rev-vdW-DF2": {"program": "VASP, shifted towards our DFT code", "charge": 1, "energy_eV": 1.23}, "agreement": {"on_the_sign": "they agree", "spread_eV": 0.19, "spread_as_percent_of_the_mean_size": 15}}, "explaining_quantities": {"about": "These are for the first supercell, and the charges that came out stable, except those whose energy is only an estimate. Each functional relaxes from the last one's structure, and stops once it's predicted to gain under 8 meV more (16 in r²SCAN, after its first step), so distances may be a few hundredths of an Å off its own minimum, or still the last one's. One k-point can split bonds that should be equal, by as much as 6% for a soft centre in a narrow gap, and so a splitting of that size doesn't show a real distortion. A guest's move off its site may be false too. Orbitals are Kohn–Sham ones at the supercell's one k-point, which misses the band edges, and count from that functional's own valence-band top with no correction for the cell's charge, so they aren't transition levels. The nearest atoms needn't all be bonded.", "host_band_edges_on_r²SCAN's_structure_with_the_mean_potentials_aligned": {"r²SCAN": {"valence_band_top_eV": 0.0, "conduction_band_bottom_eV": 2.12}, "HSE06": {"valence_band_top_eV": -0.35, "conduction_band_bottom_eV": 2.29}}, "host_static_permittivity_in_r²SCAN_principal_values": [8.8, 8.8, 8.8], "r²SCAN": {"moments_and_shares": "within VASP's atomic spheres", "nearest_atoms_of_the_replaced_atom_Å": {"Se": [2.54, 2.54, 2.54, 2.54]}, "by_charge": {"+1": {"no_atom_moved_in_this_functional": true, "nearest_atoms_Å": {"Se": [2.44, 2.44, 2.44, 2.44]}, "guest_off_its_site_Å": 0.01, "largest_move_of_a_host_atom_Å": 0.11, "the_cell's_moment_μB": 0, "highest_filled_orbital": {"eV": -0.47, "percent_on_the_guest": 0}, "lowest_empty_orbital": {"eV": 2.93, "percent_on_the_guest": 35}}, "0": {"is_settled": false, "nearest_atoms_Å": {"Se": [2.61, 2.61, 2.61, 2.61]}, "guest_off_its_site_Å": 0.01, "largest_move_of_a_host_atom_Å": 0.07, "percent_of_the_trapped_carrier_on_the_guest": 36}}}, "HSE06": {"moments_and_shares": "Hirshfeld's and Voronoi's, in our DFT code", "nearest_atoms_of_the_replaced_atom_Å": {"Se": [2.54, 2.54, 2.54, 2.54]}, "by_charge": {"+1": {"nearest_atoms_Å": {"Se": [2.43, 2.43, 2.43, 2.43]}, "guest_off_its_site_Å": 0.0, "largest_move_of_a_host_atom_Å": 0.12, "the_cell's_moment_μB": 0, "highest_filled_orbital": {"eV": -0.5, "percent_on_the_guest": 0}, "lowest_empty_orbital": {"eV": 3.61, "percent_on_the_guest": 23}}}}, "DD-RSH-CAM": {"moments_and_shares": "Hirshfeld's and Voronoi's, in our DFT code", "nearest_atoms_of_the_replaced_atom_Å": {"Se": [2.53, 2.53, 2.53, 2.53]}, "by_charge": {"+1": {"no_atom_moved_in_this_functional": true, "nearest_atoms_Å": {"Se": [2.42, 2.42, 2.43, 2.43]}, "guest_off_its_site_Å": 0.01, "largest_move_of_a_host_atom_Å": 0.11, "the_cell's_moment_μB": 0, "highest_filled_orbital": {"eV": -0.49, "percent_on_the_guest": 0}, "lowest_empty_orbital": {"eV": 4.33, "percent_on_the_guest": 24}}, "-1": {"nearest_atoms_Å": {"Se": [2.6, 2.6, 2.62], "Zn": [2.87, 2.92, 2.94]}, "guest_off_its_site_Å": 1.59, "largest_move_of_a_host_atom_Å": 0.28, "the_cell's_moment_μB": 0, "highest_filled_orbital": {"eV": 1.83, "percent_on_the_guest": 32}, "lowest_empty_orbital": {"eV": 4.86, "percent_on_the_guest": 7}}}}}, "structure": {"host": {"relaxed_in": "r²SCAN", "relaxed_by": "our DFT code", "cell": {"a": 5.738}, "sites": [["Mg", "1a", 0, 0, 0], ["Zn", "3c", 0, 0.5, 0.5], ["Se", "4e", 0.2562, 0.2562, 0.2562]], "starting_structure": "an ordered model of a disordered alloy, made by putting other elements into a structure from the Materials Project or the Crystallography Open Database and relaxing it with the learned potential PET-OMat"}, "defect_in_r²SCAN": {"supercell_vectors_Å": [[-5.738, -5.738, 5.738], [-5.738, 5.738, 5.738], [-5.738, 0.0, -11.475]], "the_16_nearest_atoms_from_the_guest_by_charge_Å": {"+1": [["Se", 1.41, 1.4, 1.41], ["Se", -1.41, 1.4, -1.41], ["Se", 1.41, -1.41, -1.41], ["Se", -1.41, -1.41, 1.41], ["Zn", 0.04, 2.84, -2.88], ["Zn", -0.03, 2.84, 2.88], ["Zn", 2.87, 2.85, -0.04], ["Zn", -2.87, 2.85, 0.04], ["Zn", 0.05, -2.87, 2.86], ["Zn", -0.05, -2.87, -2.86], ["Zn", 2.86, -2.87, 0.05], ["Zn", -2.86, -2.87, -0.06], ["Zn", -2.87, 0.03, 2.87], ["Zn", 2.88, -0.07, 2.86], ["Zn", 2.87, 0.03, -2.87], ["Zn", -2.88, -0.06, -2.87]], "0, not settled": [["Se", 1.5, -1.52, -1.5], ["Se", -1.5, -1.52, 1.5], ["Se", -1.51, 1.5, -1.5], ["Se", 1.5, 1.5, 1.51], ["Zn", 0.0, 2.86, -2.88], ["Zn", 2.89, 2.86, 0.0], ["Zn", 2.88, -0.02, -2.87], ["Zn", -2.88, -0.02, 2.88], ["Zn", 0.0, 2.86, 2.89], ["Zn", -2.89, 2.87, 0.01], ["Zn", 2.88, -0.01, 2.89], ["Zn", 0.01, -2.88, 2.88], ["Zn", -2.88, -0.02, -2.88], ["Zn", 2.88, -2.88, 0.01], ["Zn", -0.01, -2.89, -2.88], ["Zn", -2.88, -2.89, -0.01]]}}}, "notes": {"on all the methods": ["Charges from +1 to −3 were calculated, in a supercell of 48 atoms whose images lie 9.9 Å apart. There, at one mean-value k-point, away from Γ, VASP relaxed 44 defect structures with PBEsol, and then, with r²SCAN, the best at each charge that the defect held. A relaxation stops, often at its first step in the second functional, once it is predicted to gain under 4 meV more in the first or 8 meV in the second (16 after its first step), and that gain is counted. One that runs out of steps may have up to 50 meV left. The size correction (after Kumagai and Oba) uses a static permittivity of 8.8. Of the structures in PBEsol, 20 began from random distortions, at charges of +1, 0 and −1. Where PBEsol left other forms near the best there, the lowest few were relaxed in r²SCAN too. Last, five in PBEsol began from the best structure of a nearby charge. That stage found no clearly lower state that is counted.", "Only the nearest neighbours are listed, so longer bonds may be left out.", "Every value leaves out spin–orbit coupling, which in r²SCAN narrows the host's gap by 0.12 eV (6%).", "The host was relaxed with its symmetry kept. On a coarser k-mesh that both codes took, VASP's gap with the supercell's PAW files differs from our DFT code's in HSE06 by −0.017 eV (−0.7%), and in DD-RSH-CAM by −0.040 eV (−1.2%).", "DD-RSH-CAM's share of exact exchange comes from the electronic permittivity in r²SCAN, and wasn't made self-consistent. Fitted to the screening in the random-phase approximation on r²SCAN's bands, its inverse range is 1.21 Å⁻¹.", "The search can still miss a lower structure. In 91 settled defects of a random sample, twelve further random starting structures at each charge that they held lowered the least energy at some Fermi level by over 0.1 eV in 11, in r²SCAN's first supercell. The median of those falls was 0.4 eV (17% of the gap), and the largest 1.9 eV. Counting unstable charges too, 27 of 424 states fell by over 0.1 eV. This record's values include no such further random structures.", "To scale any error here, 0.1 eV is 3.8% of this crystal's gap in HSE06. The tests and other runs of ours that the methods' notes cite mostly used earlier builds of the programs."], "on r²SCAN": ["Aligned by the mean electrostatic potential, HSE06's valence-band top lies 0.35 eV below r²SCAN's, and its conduction-band bottom 0.17 eV above r²SCAN's, whose gap is 2.12 eV with the supercell's settings. Unless it is said below, a deep level stays put while those edges move, so its depth changes by that edge's shift.", "With r²SCAN, VASP also relaxed the states that are stable or nearly so in a larger supercell, of 96 atoms whose images lie 14.1 Å apart, and corrected them likewise. That changed their energies by 0.00 eV at +1, −0.04 eV at 0 and −0.04 eV at 0 with the electron trapped. The results include those changes, while the structures are the first cell's. Any other charge takes the change of the nearest one that was repeated without a trapped carrier. Counting from the valence-band top, the first cell alone gave (+1/0) at 2.54 eV. Not all of that is settled.", "It isn't known whether the defect can turn negative.", "At a charge of +1, it has 4 Se at 2.44 Å, where Mg had 4 Se at 2.55 Å. At a charge of 0 the defect has the localised electron. 36% of its orbital is on one Ga, with 49% in all on four Se nearby. The Ga's 4 bonds to Se, of 2.44 Å, lengthen by 0.17 Å.", "At a charge of −1 it or the atoms near it can rearrange, but the best such structure that was found misses being stable by 0.31 eV where it comes nearest: it has 3 Se at 2.63 Å and 3 Zn at 2.84 to 2.92 Å, where Mg had 4 Se at 2.55 Å (of which 1 Se is now 3.93 Å away), and lies 1.6 Å off the site.", "These energies put the crystal 14 meV per atom above its competing phases of other formulas, which is within the functional's error, so it is taken as level with them, which narrows the chemical potentials' range or fixes them.", "These further numbers aren't settled. The distortion that traps the electron costs 0.64 eV, so that its light would peak at 1.86 eV.", "At a charge of 0 the electron is loosely trapped. In our tests such ones came out up to 1.1 eV deeper than in HSE06, so that charge's energy and levels aren't settled.", "These numbers aren't settled, and are only for information. With the Fermi level at the valence-band top, the formation energy came out at 1.00 eV at a charge of 0. A localised carrier's energy is from an orbital of the distorted cell without it, and moves with its band edge from r²SCAN to HSE06. Counted from the valence-band top, the runs put the level (+1/0) at 2.50 eV.", "With the Fermi level at the valence-band top, the formation energy is 7.90 eV at a charge of −2 and 11.13 eV at −3. By these runs those charges are never stable, and in a larger cell the defect may not keep them.", "With the Fermi level less than 1.50 eV above the valence-band top its energy is below zero, so it would form until it had pushed the Fermi level back.", "HSE06 often makes so wide a gap too narrow, by a few tenths of an eV or, in the widest, by over 2 eV, so levels may lie further from one edge or both than is given, and one just inside the true gap may be missed. The edges' error also passes into the formation energies of charged states, and of those with a shallow or localised carrier.", "The chemical potentials rest on energies at 0 K in r²SCAN, by our DFT code, of the elements, the host and any competing phases, each relaxed within its symmetry and searched for lower magnetic states in small cells. Those phases were picked from lists of known and predicted crystals by earlier calculations and learned potentials' estimates, so one may have been missed. Unmeasured cells that seem to be only the host with a little of the guest weren't counted.", "The formation energy depends only on the difference between the two chemical potentials, and other pairs may give the same."], "on HSE06": ["Our DFT code then relaxed the perfect cell and six of the defect's structures in HSE06, on the same lattice. The perfect cell's atoms hardly moved. The valence-band top and the gap of 2.64 eV are HSE06's by our DFT code for the crystal's own cell, whose atoms were relaxed likewise, but on a k-mesh and with its symmetry kept. That hardly changed the gap.", "At each structure's end our DFT code searched for a lower electronic state, with the net spin free. The atoms were held in that search, so it can miss a state that is lower only once they have moved. For the states that count it found none more than 0.03 eV lower.", "With r²SCAN, VASP also relaxed the states that are stable or nearly so in a larger supercell, of 96 atoms whose images lie 14.1 Å apart, and corrected them likewise. That changed their energies by 0.00 eV at +1 and −0.04 eV at 0. HSE06 wasn't run in that cell, and its energies at those charges are given the same changes. Any other charge takes the change of the nearest one that was repeated without a trapped carrier. Where its own electron is spread and not trapped, that state takes the change of the one without it.", "As the Fermi level rises through the gap, the defect's charge goes from +1 to 0. (+1/0) is shallow: no deeper state of its electron was found, and a hydrogen-like model with a calculated band mass of 0.16 free-electron masses binds it by roughly 0.028 eV. No negative state was found to be stable in the gap (but no starting structure put a second electron into the first one's distortion).", "Counting from the valence-band top, the study from r²SCAN's energies, in the same gap, has (+1/0) at 2.50 eV. That study's energy at a charge of 0 isn't plain r²SCAN's, whose self-interaction tends to spread a carrier. The trapped electron's energy is taken from its orbital, as calculated in the same structure without that carrier. Not all of that study's levels are settled.", "At a charge of +1, it has 4 Se at 2.43 Å, where Mg had 4 Se at 2.55 Å.", "At a charge of −1 it can rearrange, but the best such structure that was found misses being stable by 0.35 eV where it comes nearest: it has 3 Se at 2.62 Å and 3 Zn at 2.86 to 2.94 Å, where Mg had 4 Se at 2.55 Å (of which 1 Se is now 3.88 Å away), and lies 1.6 Å off the site.", "The defect's own relaxation in HSE06 gained 0.00 eV at +1, 0.00 eV at 0, 0.01 eV at −1, 0.01 eV at −2 and 0.02 eV at −3.", "A shallow level's depth isn't the hybrid's own, since the model takes the mass and permittivity that the study in r²SCAN used. HSE06 often makes so wide a gap too narrow, by a few tenths of an eV or, in the widest, by over 2 eV, so levels may lie further from one edge or both than is given, and one just inside the true gap may be missed."], "on DD-RSH-CAM": ["Our DFT code then relaxed the perfect cell and six of the defect's structures in DD-RSH-CAM, on the same lattice. The perfect cell's atoms moved by up to 0.02 Å, which gained 0.03 eV, and the defect's structures were given the same moves beforehand. The valence-band top and the gap of 3.37 eV are DD-RSH-CAM's by our DFT code for the crystal's own cell, whose atoms were relaxed likewise, but on a k-mesh and with its symmetry kept. That widened the gap by 0.01 eV. DD-RSH-CAM's share of exact exchange falls from 100% at short range to 17% at long range, which is the inverse of the crystal's electronic permittivity, and is half way between at 0.4 Å.", "At each structure's end our DFT code searched for a lower electronic state, with the net spin free. The atoms were held in that search, so it can miss a state that is lower only once they have moved. For the states that count it found none more than 0.03 eV lower.", "With r²SCAN, VASP also relaxed the states that are stable or nearly so in a larger supercell, of 96 atoms whose images lie 14.1 Å apart, and corrected them likewise. That changed their energies by 0.00 eV at +1 and −0.04 eV at 0. DD-RSH-CAM wasn't run in that cell, and its energies at those charges are given the same changes. Any other charge takes the change of the nearest one that was repeated without a trapped carrier. Where its own electron is spread and not trapped, that state takes the change of the one without it.", "As the Fermi level rises through the gap, the defect's charge goes from +1 to −1. (+1/−1) lies 3.27 eV above the valence-band top and 0.10 eV below the conduction-band bottom. It takes more than one electron at once, but there the charge 0 lies 0.07 eV higher by a hydrogen-like estimate, so near that a negative U isn't shown.", "Counting from the valence-band top, the study from r²SCAN's energies, in HSE06's gap of 2.6 eV, has (+1/0) at 2.50 eV. That puts (+1/0) 0.13 eV below HSE06's conduction-band bottom. That study's energy at a charge of 0 isn't plain r²SCAN's, whose self-interaction tends to spread a carrier. The trapped electron's energy is taken from its orbital, as calculated in the same structure without that carrier. Not all of that study's levels are settled.", "At a charge of +1, it has 4 Se at 2.42 Å, where Mg had 4 Se at 2.53 Å. At a charge of −1, it has 3 Se at 2.61 Å and 3 Zn at 2.87 to 2.94 Å, where Mg had 4 Se at 2.53 Å (of which 1 Se is now 3.84 Å away), and lies 1.6 Å off the site.", "The defect's own relaxation in DD-RSH-CAM gained 0.00 eV at +1, 0.01 eV at 0, 0.01 eV at −1, 0.04 eV at −2 and 0.05 eV at −3.", "No starting structure put a second electron into the first one's distortion, so a state with two may lie lower than any here, which would deepen its level or add one.", "A charge of 0 came out stable in r²SCAN, and here its energy is only an estimate, so the level that skips it may be false.", "The level (+1/−1) lies so near the conduction-band bottom that the charge −1 may not be stable."]}, "run_times": ["HSE06 single point, with a search for lower states, in our DFT code (48 atoms): 113 s on 8 vCPUs (AMD EPYC).", "HSE06 relaxation, with a search for lower states, in our DFT code, 7 runs (48 atoms): 54 to 551 s each on 8 vCPUs (AMD EPYC, Intel Xeon).", "HSE06 band edges of the host in our DFT code (8 atoms): 8 s on 16 vCPUs (AMD EPYC).", "HSE06 relaxation of the host's own cell in our DFT code (8 atoms): 14 s on 8 vCPUs (AMD EPYC).", "HSE06 band edges of the host in our DFT code (8 atoms): 13 s on 8 vCPUs (AMD EPYC).", "DD-RSH-CAM single point, with a search for lower states, in our DFT code (48 atoms): 151 s on 8 vCPUs (AMD EPYC).", "DD-RSH-CAM relaxation, with a search for lower states, in our DFT code, 7 runs (48 atoms): 108 to 639 s each on 8 vCPUs (AMD EPYC, Intel Xeon).", "DD-RSH-CAM band edges of the host in our DFT code (8 atoms): 13 s on 16 vCPUs (AMD EPYC).", "DD-RSH-CAM relaxation of the host's own cell in our DFT code (8 atoms): 32 s on 8 vCPUs (Intel Xeon).", "DD-RSH-CAM band edges of the host in our DFT code (8 atoms): 18 s on 8 vCPUs (Intel Xeon).", "HSE06 single point of a reference in our DFT code, 2 runs (2 to 4 atoms): 17 to 23 s each on 8 vCPUs (AMD EPYC).", "r²SCAN single point, with a search for lower states, in our DFT code, 3 runs (48 atoms): 40 to 95 s each on 8 vCPUs (AMD EPYC, Intel Xeon).", "r²SCAN single point of a reference in our DFT code, 2 runs (2 to 4 atoms): 3 to 4 s each on 8 vCPUs (AMD EPYC)."]}